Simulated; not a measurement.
{"formula": "Li2W2O7", "space_group": "P-1", "property": "point defect", "of": {"defect": "Nb on W's site", "site": ["W", "2i", 0.1873, 0.9507, 0.8354]}, "method": {"name": "HSE06 supercell at one k-point, with the atoms held where r²SCAN left them after a search in PBEsol, and corrected for its size", "program": "VASP 6.6.1, with our DFT code for the band gap and the permittivities, and pydefect 0.10.1 for the correction", "known_error": "Only two deep acceptors' levels were checked, which were 0.06 and 0.13 eV deeper than measured; it binds localised holes less deeply than our study in r²SCAN, by up to 2 eV in the widest gaps."}, "notes": ["Where Nb has a partly filled d or f shell, its levels are less sure, since its structures and spins come from semilocal functionals, and a hybrid too can misplace such a shell.", "This Nb has no valence electron left to give once the defect's charge is −1, so at +1 the further holes are on the host's atoms. Only the nearest neighbours are listed, so longer bonds may be left out.", "The remaining notes are on the crystal's structure and ground state.", "In a wide-gap oxide of Ti, V, Nb, Ta, Mo or W, the gap in r²SCAN is typically 0 to 15% below the measured edge of absorption, by our tests."], "caution": "Some of these results are doubtful; see the notes after them.", "structure": {"cell": {"a": 5.06, "b": 7.049, "c": 8.33, "alpha": 69.66, "beta": 77.44, "gamma": 84.82}, "sites": [["Li", "2i", 0.3093, 0.2394, 0.4046], ["Li", "2i", 0.1409, 0.5024, 0.7666], ["W", "2i", 0.1873, 0.9507, 0.8354], ["W", "2i", 0.3017, 0.7466, 0.3221], ["O", "2i", 0.0497, 0.1063, 0.6323], ["O", "2i", 0.0799, 0.7118, 0.8679], ["O", "2i", 0.1801, 0.9144, 0.0749], ["O", "2i", 0.1789, 0.5217, 0.3201], ["O", "2i", 0.3553, 0.6868, 0.5362], ["O", "2i", 0.3529, 0.2522, 0.7999], ["O", "2i", 0.4607, 0.0623, 0.266]], "relaxed_in": "r²SCAN", "starting_structure": "a calculated one from the Materials Project"}, "values": {"host_band_gap_eV": 5.11, "stable_charges": [2, 1, -1], "transition_levels": [{"charges": "+2/+1", "above_valence_band_eV": 0.81, "below_conduction_band_eV": 4.3}, {"charges": "+1/-1", "above_valence_band_eV": 1.44, "below_conduction_band_eV": 3.67}]}, "ground_state": {"method": "r²SCAN", "program": "our DFT code", "energy_above_hull_meV_per_atom": 0, "magnetic_order": "none"}, "notes_on_the_results": {"notes": ["Charges from +3 to −1 were calculated, in a supercell of 88 atoms whose images lie 9.6 Å apart. There, at one mean-value k-point, away from Γ, VASP relaxed 17 defect structures with PBEsol, and then, with r²SCAN, the best at each charge that the defect held. A relaxation stops, often at its first step in the second functional, once it is predicted to gain under 4 meV more in the first or 8 meV in the second, and that gain is counted. One that runs out of steps may have up to 50 meV left. The size correction (after Kumagai and Oba) uses a static permittivity of 5.9 to 11.6 by axis. Of two sites it is on the one that is lowest at a charge of −1, by 0.29 eV in PBEsol. Its other charges were started only there, and on another site its levels may differ.", "VASP then ran HSE06 on four of the defect's structures and on the perfect cell, with the atoms held. Those are the states that were stable in r²SCAN or might become so, with any other spin that lay lowest in PBEsol but that neither of the two could hold, and the hybrid hasn't tested any other charge. The valence-band top is the perfect cell's highest level, moved by r²SCAN's step from its k-point to the true top, and the gap of 5.1 eV is HSE06's by our DFT code. These values leave out spin–orbit coupling, which narrows the ground state's gap by 0.03 eV.", "As the Fermi level rises through the gap, the defect's charge goes from +2 to +1, then −1. (+2/+1) lies 0.81 eV above the valence-band top and 4.30 eV below the conduction-band bottom. (+1/−1) lies 1.44 eV above the valence-band top and 3.67 eV below the conduction-band bottom. It takes more than one electron at once (negative U), and there the charge 0 lies 0.22 eV higher.", "Counting from the valence-band top, the study from r²SCAN's energies, in the same gap, has (+2/+1) at 0.79 eV; (+1/0) unsettled at 1.00 eV; (0/−1) at 1.63 eV. That study's energy at a charge of 0 isn't plain r²SCAN's, whose self-interaction tends to spread a carrier. The trapped hole's energy is taken from its orbital, as calculated in the same structure without that carrier.", "At a charge of −1, it has 4 O at 1.79 to 2.02 Å, where W had 4 O at 1.73 to 1.91 Å. At a charge of +1, it has 6 O at 1.94 to 2.08 Å, where W had 5 O at 1.73 to 2.12 Å, and one O atom has moved 1.0 Å off its site, and two O have formed a bond of 1.50 Å. At a charge of +2, with one unpaired electron and 93% of the atoms' spin on two O, it has 6 O at 1.91 to 2.21 Å, where W had 5 O at 1.73 to 2.12 Å, and lies 0.4 Å off the site, and one O atom has moved 1.2 Å off its site, and two O have formed a bond of 1.34 Å.", "At a charge of +2, HSE06 leaves a force of 1.0 eV/Å, net of any in the perfect cell, on an atom, so that state might gain up to some tenths of an eV by relaxing. With self-interaction taken out, the study in r²SCAN traps a hole 1.63 eV from the valence-band top, at a charge of 0. Methods can differ by half an eV or more on such a carrier, even on one structure.", "In the study in r²SCAN, the last hole at a charge of +2 is bound hardly more deeply, if at all, than one that traps itself in the perfect crystal, which gains 0.91 eV with its self-interaction avoided. So it may belong or pass to the host, and that charge may not be stable. In such a compound of W, HSE06's gap may be too wide as well as too narrow, and the levels' depths err with it.", "The remaining notes are on the crystal's structure and ground state.", "The crystal's relaxation moved far from the starting structure."]}, "run_times": {"this_property": ["Our DFT code, r²SCAN single point (22 atoms, 45 k-points): 18 s on 4 vCPUs (AMD EPYC).", "Our DFT code, HSE06 single point with band energies (22 atoms, 24 k-points, bands at 4 k-points): 87 s on 16 vCPUs (AMD EPYC).", "Our DFT code, r²SCAN single point with band energies (22 atoms, 72 k-points, bands at 4 k-points): 10 s on 16 vCPUs (AMD EPYC).", "Our DFT code, r²SCAN DFPT Γ-point phonons, permittivity and Born charges with their ground state (22 atoms, 45 k-points, further k-points of its own for the field's response): 45 s on 16 vCPUs (AMD EPYC).", "pydefect, finite-size charge corrections, 32 runs: 2 to 3 s each on 4 vCPUs, summing to 86 s.", "Its runs, timed or not, include those on the perfect crystal, and the semilocal search for the defect's structures."]}}